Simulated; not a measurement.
{"formula": "Y4Mg3Fe", "space_group": "P4/mmm", "property": "magnetic ground state among collinear orders", "method": {"name": "r²SCAN", "program": "dft", "known_error": "On metals of V to Ni other than oxides and halides in our tests, it told rightly whether a magnet has a net moment or is an antiferromagnet in 82 of 96, made strong magnets' net moments 14% too large on average, and gave moments to 13 of 22 that have no magnetic order. Its competing phases and elements may have used any of our builds. Put on one zero, their energies agreed within 0.13 meV per atom in nine of ten, but about one magnetic run in fifty ended in another state."}, "notes": ["The moments are spins alone, and a site's is that within a sphere whose radius is about 0.4 of its atom's shortest bond.", "A label such as Y1 counts that element's sites, in the structure's order.", "Moments that are too large can reverse the polarisation's sign, as they do in iron.", "r²SCAN puts the magnetic metals Cr, Fe and Co too low in energy beside many of their compounds, so one that has been made can seem unstable, most of all where that element is among its competing phases.", "In our tests r²SCAN made most magnetic metals' net moments too large, a few by over half. A weak moment can be several times too large, and even a large one may not be real."], "caution": "Some of these results are doubtful; see the notes after them.", "structure": {"cell": {"a": 3.645, "c": 15.714}, "sites": [["Y", "2g", 0, 0, 0.13], ["Y", "2g", 0, 0, 0.3955], ["Mg", "1c", 0.5, 0.5, 0], ["Mg", "2h", 0.5, 0.5, 0.2601], ["Fe", "1d", 0.5, 0.5, 0.5]], "relaxed_in": "r²SCAN", "starting_structure": "a guess, made by putting other elements into a known structure and scaling its cell"}, "values": {"magnetic_order": "ferromagnetic", "kind_of_order_is_decided_in_this_method": true, "net_moment_μB_per_formula_unit": 1.25, "magnetisation_T": 0.07, "site_moments_μB": {"Y1": -0.16, "Y2": -0.2, "Mg1": -0.03, "Mg2": -0.03, "Fe": 2.98}, "spin_polarisation_at_fermi_level_percent": -27, "list_of_orders": [{"order": "parallel spins", "energy_meV_per_magnetic_atom": 0}, {"order": "spins opposed in none of the Fe–Fe pairs at 3.64 Å and all at 15.71 Å", "energy_meV_per_magnetic_atom": 6.7}, {"order": "spins opposed in 1/4 of the Fe–Fe pairs at 3.64 Å and none at 15.71 Å", "energy_meV_per_magnetic_atom": 95}, {"order": "spins opposed in half of the Fe–Fe pairs at 3.64 Å and all at 15.71 Å", "energy_meV_per_magnetic_atom": 111}, {"order": "spins opposed in all of the Fe–Fe pairs at 3.64 Å and all at 15.71 Å", "energy_meV_per_magnetic_atom": 249}]}, "ground_state": {"method": "r²SCAN", "program": "dft", "energy_above_hull_meV_per_atom": 70}, "notes_on_the_results": {"notes": ["By their coarse meshes of k-points, the list's energies can be several meV off.", "The polarisation is averaged over about 0.1 eV, and is negative since it favours the minority spin.", "The crystal's relaxation moved far from the starting structure.", "This is the lowest state found from 12 collinear starts. The list's distances and energies, per Fe, are from rougher runs with fewer k-points, on the structure relaxed from parallel spins. With the full k-points, and relaxed only where that promised a gain, the best other state lies 11.9 meV per Fe higher. The list leaves out further states, from +116 up."]}}